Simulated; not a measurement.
{"formula": "BaAg4", "space_group": "Fmmm", "property": "orbital make-up of the electronic states", "method": {"name": "r²SCAN, with Löwdin's projections of the states", "program": "our DFT code", "known_error": "In our tests on 61 crystals, our DFT code and VASP agreed within 0.05 eV on a centre and 1 point on a share nine times in ten, but another choice of orbitals often changes a share by 10 to 60% of itself, and typically moves a centre by 0.1 eV, or by 0.3 for an early metal's d and 0.7 for a metal's p."}, "notes": ["Our DFT code projects the states on free atoms' orbitals, made orthogonal by Löwdin's method, and our own script averages over energy, so counts and shares are approximate.", "A shell's centre is the mean energy of the middle 80% of its filled states, over all its element's atoms, and its marks are the means around their 10% and 90% points. Its count includes its share of the bonds, so a formally empty shell has one too.", "Energies are from the Fermi level, and states are counted down to −12 eV, or −17 for Ba 5p. A shell may have gaps between its marks, so its centre is a mean and needn't be a level. Weight in a distant band can pull a mark far out, and the centre too.", "Densities of states are of both spins, and are converged to about 5%, except beside narrow peaks and in dips. Those at the Fermi level are averaged over about 0.1 eV, so beside a steep edge they take in its tail.", "The empty d shell of Ba is projected on for the shares, and not for the counts.", "The d shell of Ba is wide enough to take in part of the neighbours' states, so its weight at the Fermi level can be too high.", "These states are calculated without spin–orbit coupling, which would split Ba 5p."], "caution": "Some of these results are doubtful; see the notes after them.", "structure": {"cell": {"a": 6.662, "b": 6.685, "c": 11.208}, "sites": [["Ba", "4a", 0, 0, 0], ["Ag", "8f", 0.25, 0.25, 0.25], ["Ag", "8i", 0, 0, 0.3791]], "relaxed_in": "r²SCAN", "starting_structure": "a calculated one from the Alexandria database"}, "values": {"filled_shells": {"Ba 5p": {"electrons_per_atom": 6.0, "centre_eV": -14.05, "lower_mark_eV": -14.1, "upper_mark_eV": -14.0}, "Ag 4d": {"electrons_per_atom": 9.9, "centre_eV": -4.75, "lower_mark_eV": -5.7, "upper_mark_eV": -3.6}}, "states_at_the_fermi_level_per_eV_per_atom": 0.23, "mean_states_per_eV_per_atom_in_ranges_from_the_fermi_level": {"−1.5 to 0 eV": 0.31, "−0.3 to 0 eV": 0.25, "0 to 0.3 eV": 0.31, "0 to 1.5 eV": 0.53}, "shares_at_the_fermi_level_percent": {"Ba 5d": 30, "Ag 4d": 7, "the rest": 63}, "states_at_the_fermi_level_per_eV_per_atom_of_its_element": {"Ba 5d": 0.34, "Ag 4d": 0.02}}, "ground_state": {"method": "r²SCAN", "program": "our DFT code", "energy_above_hull_meV_per_atom": 34, "magnetic_order": "none"}, "notes_on_the_results": {"notes": ["Within 1.5 eV of the Fermi level the density of states, per eV and atom and averaged over about 0.1 eV, is highest (0.80) at +1.20 eV. Within 1.5 eV of the Fermi level it is lowest (0.20) at −1.40 eV.", "The rest of the states lies in shells that aren't named, such as most elements' outer s, or in no orbital, as between the atoms. At the Fermi level it is so large that the named shells are a poor description. Most metals' empty p shells aren't projected on, so their neighbours' counts and shares take in part of that weight.", "The remaining notes are on the crystal's structure and ground state.", "The crystal's relaxation moved far from the starting structure.", "The crystal's structure is within 0.1 Å of space group I4/mmm.", "The crystal's relaxation began in space group C2/m with 5 atoms in the primitive cell, and ended within 0.03 Å of the higher symmetry of space group Fmmm."]}, "run_times": {"this_property": ["Our DFT code, r²SCAN single point with density of states, 2 runs (5 atoms, 448 k-points, 2,700-point k-mesh for the density of states): 21 to 27 s each on 16 vCPUs (AMD EPYC).", "Of these, the runs added for the analysis of the shells (methods run: r²SCAN) used 5.6 vCPU-minutes.", "Of these, the runs added for the analysis of the Fermi level (methods run: r²SCAN) used 7.2 vCPU-minutes.", "A calculation may also rest on runs that weren't added for it."]}}